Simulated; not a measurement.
{"formula": "CaScAu2", "space_group": "P4/mmm", "property": "optical response and colour of a metal", "method": {"name": "r²SCAN", "program": "dft", "known_error": "In our tests on 21 metals, its reflectance near 633 nm missed the measured one by 4 percentage points in the median, but by 19 to 28 in copper, TiN and AuAl₂, and in an earlier test by 38 in VN."}, "notes": ["The spectrum is that of independent particles, without local fields or spin–orbit coupling. The free electrons' damping isn't calculated, but taken as 0.1 eV. The transitions between bands are smeared by 0.1 eV, and their lifetimes, which would smooth peaks and dips, are left out.", "A reflectance is a flat surface's at normal incidence, and the colour is that of its mirror reflection in daylight. They and ε are means over polarisations. The film is free-standing and has that mean ε, and the sunlight is AM1.5G. The sphere is far smaller than the wavelength, and a value for a range is a mean over photon energy.", "r²SCAN puts the filled d bands of Au too high, so any transitions from them begin too low, in a true metal by some tenths of an eV.", "The lowest plasmon is taken as the first energy at which ε₁ rises through zero with an ε₂ under 2, or under 5 if that zero is sharp. The strongest peak of energy loss can lie far higher. Over 8 eV ε₁ often grazes zero, so the plasmon can be many eV wide, and another zero could have counted. Its energy hasn't been tested against measurement."], "structure": {"cell": {"a": 3.458, "c": 7.15}, "sites": [["Ca", "1a", 0, 0, 0], ["Sc", "1b", 0, 0, 0.5], ["Au", "2h", 0.5, 0.5, 0.2869]], "relaxed_in": "r²SCAN", "starting_structure": "a guess, made by putting other elements into a known structure and scaling its cell"}, "values": {"unscreened_plasma_energy_of_free_electrons_eV": 5.54, "least_unscreened_plasma_energy_over_polarisations_eV": 5.03, "polarisation_of_plasmon_and_onset": "across c", "lowest_plasmon_eV": 11.49, "interband_onset_eV": null, "reflectance_percent": {"450 nm": 40, "550 nm": 42, "633 nm": 48, "650 nm": 50}, "permittivity_at_633_nm": {"ε1": -2.7, "ε2": 7.9}, "interband_ε2": {"0.5 eV": 51, "0.75 eV": 48, "1 eV": 14, "1.25 eV": 7.4, "1.5 eV": 6.8, "2 eV": 7.7, "3 eV": 7.7, "5 eV": 4.8}, "plasmonic_quality_−ε1/ε2_at_633_nm": 0.34, "colour_CIELAB": {"L*": 72, "a*": 5, "b*": 4, "C*": 6}, "sunlight_absorbed_by_an_opaque_piece_percent": 38, "daylight_through_a_10_nm_film_percent": 47, "width_of_hyperbolic_range_eV": 0.0, "absorption_of_a_small_sphere_in_water_um2_per_um3": {"400 to 700 nm": 30, "700 to 1350 nm": 7.4}, "mean_interband_ε2_from_800_to_2500_nm": 23}, "ground_state": {"method": "r²SCAN", "program": "dft", "energy_above_hull_meV_per_atom": 17, "magnetic_order": "none"}, "notes_on_the_results": {"notes": ["The free electrons' plasma energy is 5.54 eV (5.8 across c and 5.0 along c). The plasmon is given for light polarised across c, where the crystal conducts best. That polarisation's ε₁ first rises through zero at 3.64 eV, but with an ε₂ of 5.3 that is too damped to count as a plasmon. The lowest zero that is sharp, or has little loss, is the plasmon at 11.49 eV.", "Up to 8 eV, the mean ε₂ of the transitions between bands has local peaks of 8.1 at 2.7 eV and 8.6 at 6.1 eV. For light polarised across c, the ε₂ of the transitions between bands is already over 1 at 0.3 eV, the lowest energy that is looked at, so no onset is given. A clear window, in which it stays under 1 just above the plasmon, is looked for only where the plasmon lies under 5 eV.", "At 633 nm, depending on the polarisation, it reflects 50% across c and 44% along c, a contrast of 6 points.", "Between 0.5 and 5 eV, a small sphere of it in water absorbs with its most prominent peak at 4.68 eV, where its cross-section for each volume is 59 μm² per μm³ and ε is −0.43 + 6.2i for the polarisation that absorbs most. The sphere's plasmon needs ε₁ near −3.5 and a small ε₂.", "From 2.20 eV to 3.63 eV, ε₁ is negative for one polarisation and positive for another, and that is the widest of several such stretches. But to count as hyperbolic it has to be larger in size than ε₂ in both, and no such range is 0.05 eV wide. Within that stretch it comes nearest at 2.32 eV, where ε is −1.8 + 7.3i across c and 1.9 + 8.0i along c.", "The remaining notes are on the crystal's structure and ground state.", "Spin–orbit coupling takes the ground state's density of states at the Fermi level from 0.67 to 0.53 per eV per atom."]}, "run_times": {"this_property": ["r²SCAN single point with independent-particle optics (4 atoms, 648 k-points, 324-point k-mesh for the optics, 67 bands, k·p interpolation between the k-points): 36 s on 4 vCPUs (AMD EPYC)."]}}